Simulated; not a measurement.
{"formula": "Fe3O2(BO3)", "space_group": "P2/m", "property": "band gap and magnetic moments under pressure", "method": {"name": "r²SCAN+U (U = 2.5 eV on Fe), from cells of slightly less and more volume with the shape and atoms relaxed, at 0 K", "program": "dft", "known_error": "In our tests of r²SCAN on nine mostly stiff crystals without moments, the gap's dE/d ln V was on average 1.0 eV from the measured one and its dE/dP 7 meV per GPa, though a soft crystal's error per GPa can be many times that, and those tests say nothing of a magnet's slopes."}, "notes": ["The remaining notes are on the crystal's structure and ground state.", "In our tests on oxides, the gap in r²SCAN with a U missed measured ones by 0.5 eV on average, and was about as often too wide as too narrow.", "r²SCAN+U can choose the wrong magnetic order, or give one to a crystal that really has none."], "caution": "The crystal's structure or ground state is in some doubt; see the notes after the results.", "structure": {"cell": {"a": 5.499, "b": 3.083, "c": 10.66, "beta": 93.3}, "sites": [["Fe", "1a", 0, 0, 0], ["Fe", "1c", 0, 0, 0.5], ["Fe", "1d", 0.5, 0, 0], ["Fe", "1h", 0.5, 0.5, 0.5], ["Fe", "2n", 0.2214, 0.5, 0.772], ["B", "2m", 0.2829, 0, 0.2573], ["O", "2m", 0.0591, 0, 0.1923], ["O", "2m", 0.2944, 0, 0.3872], ["O", "2m", 0.505, 0, 0.8048], ["O", "2n", 0.1807, 0.5, 0.5883], ["O", "2n", 0.2368, 0.5, 0.9687]], "relaxed_in": "r²SCAN+U (U = 2.5 eV on Fe)", "starting_structure": "a calculated one from the Materials Project"}, "values": {"gap_slope_with_pressure_meV_per_GPa": -9.6, "gap_slope_with_log_volume_eV": 1.65, "least_direct_gap_slope_with_log_volume_eV": 1.65, "log_moment_slope_with_log_volume": 0.1, "hydrostatic_bulk_modulus_GPa": 173}, "ground_state": {"method": "r²SCAN+U", "program": "dft", "energy_above_hull_meV_per_atom": 0, "band_gap_eV": 0.71, "magnetic_order": "antiferromagnetic", "kind_of_order_is_decided_in_this_method": false}, "notes_on_the_results": {"notes": ["With 2% less and more volume (steps of 0.02 in ln V), and the shape and atoms relaxed, in the same magnetic order, the pressure changes by +3.61 and −3.29 GPa, which is a bulk modulus of 173 GPa. Each 1% of volume changes a by 0.31%, b by 0.48% and c by 0.21%, and the angles too.", "The r²SCAN+U gap changes by −32 meV when squeezed and by +34 meV when stretched, so dE/d ln V is 1.65 eV and dE/dP is −9.6 meV per GPa.", "The gap stays direct, so the least direct gap has nearly the same slope.", "The integral of the spin density's size, which is 1.36 μB per atom, changes by −0.20% when squeezed and by +0.19% when stretched, so d ln m/d ln V is 0.10.", "The remaining notes are on the crystal's structure and ground state.", "The lowest calculated mixture of competing phases rests on the fitted energy of Fe, with which that metal's compounds are usually off by 0.1 eV for each of its atoms, and seldom by over 0.3. Alloys and other metal-rich compounds of Fe are left out in r²SCAN+U, and one of them might lower the mixture.", "The magnetic order is undecided, since the lowest states are too close to rank with confidence.", "In its magnetic order, a distortion shifts atoms by up to 0.03 Å, which is averaged out in the structure that is given."]}, "run_times": {"this_property": ["r²SCAN+U relaxation in a fixed cell, 7 runs (36 atoms, 108 k-points, spin-polarised): from 97 s (2 steps) to 3.9 min (7 steps) on 16 vCPUs (AMD EPYC), summing to 21 min.", "r²SCAN+U single point with band energies, 3 runs (36 atoms, 108 k-points, bands at 34 k-points, spin-polarised): 58 to 78 s each on 16 vCPUs (AMD EPYC), summing to 3.5 min.", "Together these used 6.5 vCPU-hours."]}}